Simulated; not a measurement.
{"formula": "NiSbF", "space_group": "Pmmn", "property": "optical response and colour of a metal", "method": {"name": "r²SCAN", "program": "dft", "known_error": "In our tests on 21 metals, its reflectance near 633 nm missed the measured one by 4 percentage points in the median, but by 19 to 28 in copper, TiN and AuAl₂, and in an earlier test by 38 in VN."}, "notes": ["The spectrum is that of independent particles, without local fields or spin–orbit coupling. The free electrons' damping isn't calculated, but taken as 0.1 eV. The transitions between bands are smeared by 0.1 eV, and their lifetimes, which would smooth peaks and dips, are left out.", "A reflectance is a flat surface's at normal incidence, and the colour is that of its mirror reflection in daylight. They and ε are means over polarisations. The film is free-standing and has that mean ε, and the sunlight is AM1.5G. The sphere is far smaller than the wavelength, and a value for a range is a mean over photon energy.", "These are the figures of the magnetic order that is given, and can change much with that order. The plasma energy and colour can be far off if the moments are false.", "The lowest plasmon is taken as the first energy at which ε₁ rises through zero with an ε₂ under 2, or under 5 if that zero is sharp. The strongest peak of energy loss can lie far higher. Over 8 eV ε₁ often grazes zero, so the plasmon can be many eV wide, and another zero could have counted. Its energy hasn't been tested against measurement.", "The remaining notes are on the crystal's structure and ground state.", "Without a U, r²SCAN can turn an insulating oxide or halide with moments into a metal."], "caution": "The crystal's structure or ground state is in some doubt; see the notes after the results.", "values": {"unscreened_plasma_energy_of_free_electrons_eV": 4.9, "least_unscreened_plasma_energy_over_polarisations_eV": 2.97, "polarisation_of_plasmon_and_onset": "along b", "lowest_plasmon_eV": 13.11, "interband_onset_eV": null, "reflectance_percent": {"450 nm": 47, "550 nm": 49, "633 nm": 49, "650 nm": 50}, "permittivity_at_633_nm": {"ε1": 0.22, "ε2": 14}, "interband_ε2": {"0.5 eV": 34, "0.75 eV": 25, "1 eV": 18, "1.25 eV": 16, "1.5 eV": 16, "2 eV": 14, "3 eV": 12, "5 eV": 4.5}, "colour_CIELAB": {"L*": 75, "a*": -1, "b*": 1, "C*": 1}, "sunlight_absorbed_by_an_opaque_piece_percent": 44, "daylight_through_a_10_nm_film_percent": 31, "width_of_hyperbolic_range_eV": 0.0, "absorption_of_a_small_sphere_in_water_um2_per_um3": {"400 to 700 nm": 19, "700 to 1350 nm": 7.0}, "mean_interband_ε2_from_800_to_2500_nm": 21}, "structure": {"origin_choice": 2, "cell": {"a": 3.136, "b": 4.179, "c": 6.724}, "sites": [["Ni", "2a", 0.25, 0.25, 0.2108], ["Sb", "2a", 0.25, 0.25, 0.8141], ["F", "2a", 0.25, 0.25, 0.4994]], "relaxed_in": "r²SCAN", "starting_structure": "a calculated one from the Open Quantum Materials Database"}, "ground_state": {"method": "r²SCAN", "program": "dft", "energy_above_hull_meV_per_atom": 410, "magnetic_order": "ferromagnetic", "kind_of_order_is_decided_in_this_method": false}, "notes_on_the_results": {"notes": ["The free electrons' plasma energy is 4.90 eV (5.6 along a, 5.7 along b and 3.0 along c). The plasmon is given for light polarised along b, where the crystal conducts best. With the transitions between bands, the lowest plasmon lies at 13.11 eV, where that polarisation's ε₁ rises through zero and ε₂, with the free electrons' part, is 1.1.", "For light polarised along b, the ε₂ of the transitions between bands is already over 1 at 0.3 eV, the lowest energy that is looked at, so no onset is given. A clear window, in which it stays under 1 just above the plasmon, is looked for only where the plasmon lies under 5 eV.", "At 633 nm, by axis, ε is −2.1 + 12i along a, −1.8 + 13i along b and 4.5 + 17i along c.", "The absorption of a small sphere of it in water has no strong, clear peak between 0.5 and 5 eV, but rises to 87 μm² per μm³ by 5 eV. The sphere's plasmon needs ε₁ near −3.5 and a small ε₂.", "From 4.21 eV to 7.73 eV, ε₁ is negative for one polarisation and positive for another, and that is the widest of several such stretches. But to count as hyperbolic it has to be larger in size than ε₂ in both, and no such range is 0.05 eV wide. Within that stretch it comes nearest at 5.72 eV, where ε is −3.0 + 3.4i along a, −1.4 + 4.6i along b and 2.6 + 4.1i along c.", "The remaining notes are on the crystal's structure and ground state.", "The crystal's relaxation began in space group Pmn2_1 with 6 atoms in the primitive cell, and ended within 0.03 Å of the higher symmetry of space group Pmmn.", "The magnetic order is undecided, since the lowest states are too close to rank with confidence. DFT often gives a metal weak moments that the real one lacks, so this one's may not be real."]}, "run_times": {"this_property": ["r²SCAN single point with independent-particle optics (6 atoms, 990 k-points, 38 empty bands, spin-polarised): 34 min on 4 vCPUs (AMD EPYC)."]}}